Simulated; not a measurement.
{"formula": "Li2WO4", "space_group": "R-3", "property": "relaxed structure and ground state", "method": {"name": "revPBE", "program": "dft", "in_general": "The crystal is relaxed with density functional theory in a plane-wave PAW code, using revPBE, a GGA functional, with spin. DFT starts from a learned potential's guess (PET-MAD or PET-OMat) where that lies near the starting structure, and from the starting structure too where the guess goes far. A few collinear magnetic orders are tried wherever a moment survives, and the relaxation keeps the starting symmetry unless such an order lowers it. All this is at 0 K, for perfectly ordered crystals, without zero-point energy, spin–orbit coupling, a Hubbard U or long-range dispersion forces."}, "structure": {"cell": {"a": 14.78, "c": 9.855}, "sites": [["Li", "18f", 0.0163, 0.2102, 0.4142], ["Li", "18f", 0.0182, 0.2118, 0.085], ["W", "18f", 0.0151, 0.2111, 0.75], ["O", "18f", 0.0011, 0.325, 0.7488], ["O", "18f", 0.0832, 0.2105, 0.901], ["O", "18f", 0.0825, 0.2091, 0.5991], ["O", "18f", 0.0975, 0.2106, 0.2493]], "relaxed_in": "revPBE", "starting_structure": "a measured one from the Crystallography Open Database", "before_relaxation": {"space_group": "R-3", "cell": {"a": 14.361, "c": 9.602}, "sites": [["Li", "18f", 0.014, 0.205, 0.409], ["Li", "18f", 0.027, 0.214, 0.089], ["W", "18f", 0.0204, 0.2157, 0.7493], ["O", "18f", 0.001, 0.3285, 0.7498], ["O", "18f", 0.0909, 0.2147, 0.9007], ["O", "18f", 0.097, 0.2205, 0.5972], ["O", "18f", 0.0995, 0.2112, 0.25]]}}, "values": {"volume_Å3_per_atom": 14.8, "density_g_per_cm3": 4.2, "formation_energy_eV_per_atom": -2.208, "band_gap_eV": 5.15, "least_direct_gap_eV": 5.17, "magnetic_order": "none"}, "measured": ["Measured at an unlisted temperature: a = 14.361 Å and c = 9.602 Å (Zachariasen and Plettinger, Acta Crystallographica 14, 229, 1961; COD 2310515). The relaxed volume is 8.7% larger. In the measured cell, the relaxed fractional coordinates put every atom within 0.20 Å of its measured place."], "notes_on_the_results": {"notes": ["Relaxed Li₂WO₄: space group R-3, 42 atoms in the primitive cell, 14.80 Å³ per atom, 4.20 g/cm³", "Neighbours: Li1 and Li2 have 4 O at 2.00 to 2.07 Å [LiO₄ tetrahedron, angles 104 to 116°]. W has 4 O at 1.80 Å [WO₄ tetrahedron]. O1, O2, O3 and O4 have 1 W at 1.80 Å and 2 Li at 2.00 to 2.07 Å. The shortest Li–Li distance is 3.24 Å and Li–W 3.30 Å.", "Formation energy: −2.208 eV per atom, from bcc Li (space group Im-3m), bcc W (space group Im-3m) and O₂ molecules.", "Magnetism: no moments survive from a start with parallel spins.", "Band gap (revPBE): 5.15 eV, indirect, from Γ to the zone-boundary point k = (0.5, 0.5, 0). The least direct gap is 5.17 eV, at a point near k = (0.2, 0, 0.2). Here k is in the reciprocal axes of the conventional cell."]}, "run_times": {"this_calculation": ["The learned potential PET-MAD, first guess at the structure, which DFT may not use (42 atoms): 15 s on 4 vCPUs (AMD EPYC).", "revPBE single point, 2 runs (42 atoms): 11 s (4×4×4 k-mesh) and 15 s (3×3×3 k-mesh, spin-polarised) on 16 vCPUs.", "revPBE relaxation (42 atoms, 3×3×3 k-mesh, 6 steps): 15 s on 16 vCPUs (AMD EPYC).", "revPBE single point with band energies, 2 runs (42 atoms, 3×3×3 k-mesh): 9 s (bands at 47 k-points) and 15 s (bands at 50 k-points) on 16 vCPUs (AMD EPYC).", "Together these used 18 vCPU-minutes."]}}